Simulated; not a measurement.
{"formula": "Sm2Pd2Pb", "space_group": "P4/mbm", "property": "optical response and colour of a metal", "method": {"name": "r²SCAN", "program": "our DFT code", "known_error": "In our tests on 21 metals, its reflectance near 633 nm missed the measured one by 4 percentage points in the median, but by 19 to 28 in copper, TiN and AuAl₂, and in an earlier test by 38 in VN."}, "notes": ["The spectrum is that of independent particles, without local fields or spin–orbit coupling. The free electrons' damping isn't calculated, but taken as 0.1 eV. The transitions between bands are smeared by 0.1 eV, and their lifetimes, which would smooth peaks and dips, are left out.", "A reflectance is a flat surface's at normal incidence, and the colour is that of its mirror reflection in daylight. They and ε are means over polarisations. The film is free-standing and has that mean ε, and the sunlight is AM1.5G. The sphere is far smaller than the wavelength, and a value for a range is a mean over photon energy. The dip is the lowest clear local minimum from 390 to 750 nm, and its place is only rough.", "The 4f electrons of Sm are held in the core, so every transition from or to them is missing.", "The lowest plasmon is taken as the first energy at which ε₁ rises through zero with an ε₂ under 2, or under 5 if that zero is sharp. The strongest peak of energy loss can lie far higher. Over 8 eV ε₁ often grazes zero, so the plasmon can be many eV wide, and another zero could have counted. Its energy hasn't been tested against measurement.", "The remaining notes are on the crystal's structure and ground state.", "Sm is calculated as trivalent, with its 4f electrons held in the core, so their moment and levels are left out. Its PAW file is pslibrary's, regenerated with an added f projector that was set by agreement with VASP.", "The ground state's values with spin–orbit coupling are our DFT code's without it, plus the changes that VASP finds in r²SCAN, since our DFT code can't add it with our PAW files that hold 4f electrons in the core."], "values": {"unscreened_plasma_energy_of_free_electrons_eV": 4.02, "least_unscreened_plasma_energy_over_polarisations_eV": 3.45, "polarisation_of_plasmon_and_onset": "along c", "lowest_plasmon_eV": 10.67, "interband_onset_eV": null, "reflectance_percent": {"450 nm": 52, "550 nm": 46, "633 nm": 48, "650 nm": 49}, "permittivity_at_633_nm": {"ε1": 1.1, "ε2": 16}, "dip_in_reflectance": {"wavelength_nm": 530, "reflectance_percent": 46}, "interband_ε2": {"0.5 eV": 62, "0.75 eV": 45, "1 eV": 33, "1.25 eV": 21, "1.5 eV": 20, "2 eV": 16, "3 eV": 16, "5 eV": 6.9}, "colour_CIELAB": {"L*": 74, "a*": 3, "b*": -5, "C*": 6}, "sunlight_absorbed_by_an_opaque_piece_percent": 43, "daylight_through_a_10_nm_film_percent": 28, "width_of_hyperbolic_range_eV": 0.0, "absorption_of_a_small_sphere_in_water_um2_per_um3": {"400 to 700 nm": 14, "700 to 1350 nm": 6.5}, "mean_interband_ε2_from_800_to_2500_nm": 35}, "structure": {"cell": {"a": 7.877, "c": 3.762}, "sites": [["Sm", "4g", 0.1762, 0.6762, 0], ["Pd", "4h", 0.3761, 0.8761, 0.5], ["Pb", "2b", 0, 0, 0.5]], "relaxed_in": "r²SCAN", "starting_structure": "a measured one from the Crystallography Open Database"}, "ground_state": {"method": "r²SCAN", "program": "our DFT code", "energy_above_hull_meV_per_atom": 0, "magnetic_order_without_4f_moments": "none"}, "notes_on_the_results": {"notes": ["The free electrons' plasma energy is 4.02 eV (3.4 across c and 5.0 along c). The plasmon is given for light polarised along c, where the crystal conducts best. That polarisation's ε₁ first rises through zero at 1.89 eV, but with an ε₂ of 11 that is too damped to count as a plasmon. The lowest zero that is sharp, or has little loss, is the plasmon at 10.67 eV.", "Up to 8 eV, the mean ε₂ of the transitions between bands has a local peak of 18 at 2.7 eV. For light polarised along c, the ε₂ of the transitions between bands is already over 1 at 0.3 eV, the lowest energy that is looked at, so no onset is given. A clear window, in which it stays under 1 just above the plasmon, is looked for only where the plasmon lies under 5 eV.", "At 633 nm, depending on the polarisation, it reflects 51% across c and 41% along c, a contrast of 10 points.", "The absorption of a small sphere of it in water has no strong, clear peak between 0.5 and 5 eV, but rises to 75 μm² per μm³ by 5 eV. The sphere's plasmon needs ε₁ near −3.5 and a small ε₂.", "From 2.63 eV to 2.97 eV, ε₁ is negative for one polarisation and positive for another, and that is the widest of several such stretches. But to count as hyperbolic it has to be larger in size than ε₂ in both, and no such range is 0.05 eV wide. Within that stretch it comes nearest at 2.83 eV, where ε is −2.2 + 17i across c and 2.7 + 21i along c."]}, "run_times": {"this_property": ["Our DFT code, r²SCAN single point with independent-particle optics (10 atoms, 252 k-points, 106 empty bands): 38 min on 4 vCPUs (AMD EPYC)."]}}